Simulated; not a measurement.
{"formula": "Y4InSnN", "space_group": "Cmcm", "property": "relaxed structure and formation energy", "method": {"name": "r²SCAN", "program": "dft", "known_error": "On alloys and other crystals with few anions or none in our tests, it missed measured formation enthalpies by 0.05 eV per atom and volumes by 1.5% on average. Its competing phases and elements may have used any of our builds. Put on one zero, their energies agreed within 0.13 meV per atom in nine of ten, but about one magnetic run in fifty ended in another state."}, "notes": ["A learned potential took the relaxation's first steps, and DFT finished it. No distortion of lower symmetry was looked for, except any that an order of spins or orbitals brings, so the crystal may be unstable against one.", "The values with spin–orbit coupling rest on a further run, with no atom moved. All the others leave it out.", "The hull is built from a list of measured and predicted phases of these elements, in the same method. Most of those were relaxed by a learned potential and then loosely by DFT, which in a few left the potential's cell as it was.", "In our tests the cohesive energies of 22 transition metals missed by 0.4 eV per atom on average, and a compound carries its elements' errors in proportion.", "The states at the Fermi level are averaged over about 0.1 eV.", "A label such as Y1 counts that element's sites, in the structure's order.", "Our list of phases has no other structure of this formula, so none was compared."], "caution": "Some of these results are doubtful; see the notes after them.", "values": {"formation_energy_eV_per_atom": -1.067, "energy_above_hull_meV_per_atom": 42, "cohesive_energy_eV_per_atom": 4.91, "band_gap_eV": 0.0, "states_at_fermi_level_per_eV_per_atom": 0.1, "unenhanced_sommerfeld_coefficient_mJ_per_K2_per_mol_of_atoms": 0.25, "density_g_per_cm3": 5.65, "volume_Å3_per_atom": 25.3, "magnetic_order": "none", "formation_energy_with_spin_orbit_eV_per_atom": -1.07, "band_gap_with_spin_orbit_eV": 0.0, "states_at_fermi_level_with_spin_orbit_per_eV_per_atom": 0.1, "dimensions_of_bonding": 3, "is_polar": false, "nearest_neighbours_Å": {"Y–N": 2.35, "Y–In": 3.18, "Y–Sn": 3.19}, "neighbours": {"Y1": "1 N at 2.63 Å, 3 In (1 at 3.18 and 2 at 3.34 Å), 2 Sn at 3.34 Å and 4 Y at 3.51 Å", "Y2": "1 N at 2.56 Å, 3 Sn (1 at 3.19 and 2 at 3.33 Å), 2 In at 3.34 Å and 4 Y at 3.49 Å", "Y3": "2 N at 2.35 Å (180° apart), 2 In at 3.25 Å, 2 Sn at 3.26 Å and 8 Y (4 at 3.32, 2 at 3.49 and 2 at 3.51 Å)", "In": "9 Y (1 at 3.18, 4 at 3.25 and 4 at 3.34 Å)", "Sn": "9 Y at 3.19 to 3.34 Å", "N": "6 Y (4 at 2.35, 1 at 2.56 and 1 at 2.63 Å) [NY₆ octahedron, uneven bonds]"}, "lowest_mixture_of_other_formulas": [{"formula": "Y3InN", "space_group": "Pm-3m", "share_of_atoms": 0.342, "formation_energy_eV_per_atom": -1.178, "structure_is_by_analogy": true}, {"formula": "Y11In6Sn4", "space_group": "I4/mmm", "share_of_atoms": 0.261, "formation_energy_eV_per_atom": -0.764, "structure_is_by_analogy": true}, {"formula": "Y5Sn3", "space_group": "P6_3/mcm", "share_of_atoms": 0.248, "formation_energy_eV_per_atom": -0.866, "structure_is_from": "the Materials Project"}, {"formula": "YN", "space_group": "Fm-3m", "share_of_atoms": 0.149, "formation_energy_eV_per_atom": -1.959, "structure_is_from": "the Materials Project"}], "energy_above_that_mixture_meV_per_atom": 42}, "structure": {"cell": {"a": 6.639, "b": 16.077, "c": 6.638}, "sites": [["Y", "4c", 0, 0.0875, 0.25], ["Y", "4c", 0, 0.4107, 0.25], ["Y", "8d", 0.25, 0.25, 0], ["In", "4c", 0, 0.8896, 0.25], ["Sn", "4c", 0, 0.6092, 0.25], ["N", "4c", 0, 0.2514, 0.25]], "relaxed_in": "r²SCAN", "before_relaxation": {"source": "a calculated one from the Alexandria database", "space_group": "Cmcm", "cell": {"a": 6.672, "b": 16.093, "c": 6.672}, "sites": [["Y", "4c", 0, 0.0884, 0.25], ["Y", "4c", 0, 0.4105, 0.25], ["Y", "8d", 0.25, 0.25, 0], ["In", "4c", 0, 0.8899, 0.25], ["Sn", "4c", 0, 0.6088, 0.25], ["N", "4c", 0, 0.2507, 0.25]]}}, "notes_on_the_results": {"notes": ["The formation energy is relative to hcp Y (ferromagnetic in r²SCAN, unlike the real metal; the moments lower that metal by about 40 meV per Y atom), tetragonal In, grey Sn and N₂ molecules.", "No lower state came from starting with parallel spins.", "It has no gap, as the valence and conduction bands overlap, by at least 0.31 eV.", "With spin–orbit coupling it has no gap, as the valence and conduction bands overlap by at least 0.28 eV. Without it there is none, as they overlap by at least 0.31 eV. The two overlaps come from different k-points, so a change in them needn't all be the coupling's.", "Its bands, in r²SCAN, touch or overlap only slightly, and that functional can close a real gap."]}, "run_times": {"relaxation_and_ground_state": ["The learned potential PET-MAD, first guess at the structure, which DFT may not use (14 atoms): 14 s on 4 vCPUs (AMD EPYC).", "r²SCAN single point, 2 runs (14 atoms): 21 s (120 k-points, light settings) and 32 s (36 k-points, spin-polarised) on 4 vCPUs (AMD EPYC).", "r²SCAN single point, 3 runs (14 atoms): from 11 s (120 k-points, spin-polarised, light settings) to 14 s (256 k-points) on 16 vCPUs, summing to 36 s.", "r²SCAN relaxation (14 atoms, 120 k-points, 6 steps): 47 s on 16 vCPUs (Intel Xeon).", "r²SCAN single point with band energies, 4 runs (14 atoms, 144 k-points): from 10 s (bands at 21 k-points) to 26 s (bands at 377 k-points) on 16 vCPUs (AMD EPYC), summing to 66 s.", "r²SCAN single point with density of states (14 atoms, 75 k-points, 600-point k-mesh for the density of states): 17 s on 16 vCPUs (Intel Xeon).", "r²SCAN+SOC single point with density of states (14 atoms, 75 k-points, 600-point k-mesh for the density of states): 68 s on 16 vCPUs (Intel Xeon).", "r²SCAN+SOC single point with band energies (14 atoms, 75 k-points, bands at 13 k-points): 17 s on 16 vCPUs (AMD EPYC).", "Together these used 71 vCPU-minutes."]}}